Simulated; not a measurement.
{"formula": "In5As3Se3", "space_group": "Pmm2", "property": "relaxed structure and formation energy", "method": {"name": "r²SCAN+rVV10", "program": "dft", "known_error": "On compounds with a large volume per atom in our tests, it missed measured formation enthalpies by 0.06 eV per atom and volumes by 1.7% on average. Its competing phases and elements may have used any of our builds. Put on one zero, their energies agreed within 0.13 meV per atom in nine of ten, but about one magnetic run in fifty ended in another state."}, "notes": ["A learned potential took the relaxation's first steps, and DFT finished it. No distortion of lower symmetry was looked for, except any that an order of spins or orbitals brings, so the crystal may be unstable against one.", "The hull is built from a list of measured and predicted phases of these elements, in the same method. Most of those were relaxed by a learned potential and then loosely by DFT, which in a few left the potential's cell as it was.", "A label such as In1 counts that element's sites, in the structure's order.", "The formation energy is relative to fcc In, grey As and trigonal Se.", "Our list of phases has no other structure of this formula, so none was compared."], "caution": "Some of these results are doubtful; see the notes after them.", "structure": {"cell": {"a": 4.221, "b": 12.622, "c": 5.993}, "sites": [["In", "1a", 0, 0, 0], ["In", "2g", 0, 0.3454, 0.0093], ["In", "2h", 0.5, 0.1721, 0.5038], ["As", "1c", 0.5, 0, 0.2573], ["As", "2g", 0, 0.1735, 0.7608], ["Se", "1b", 0, 0.5, 0.7416], ["Se", "2h", 0.5, 0.351, 0.2812]], "relaxed_in": "r²SCAN+rVV10", "before_relaxation": {"source": "a calculated one, made by putting other elements into a structure from the Materials Project or the Crystallography Open Database and relaxing it with the learned potential PET-OMat", "space_group": "Pmm2", "cell": {"a": 4.312, "b": 12.885, "c": 6.134}, "sites": [["In", "1a", 0, 0, 0], ["In", "2g", 0, 0.3428, 0.0103], ["In", "2h", 0.5, 0.17, 0.5041], ["As", "1c", 0.5, 0, 0.2548], ["As", "2g", 0, 0.1724, 0.7588], ["Se", "1b", 0, 0.5, 0.7551], ["Se", "2h", 0.5, 0.3463, 0.2778]]}}, "values": {"formation_energy_eV_per_atom": -0.488, "energy_above_hull_meV_per_atom": 15, "cohesive_energy_eV_per_atom": 3.26, "band_gap_eV": 0.4, "gap_is_direct": true, "least_direct_gap_eV": 0.4, "density_g_per_cm3": 5.39, "volume_Å3_per_atom": 29.03, "magnetic_order": "none", "dimensions_of_bonding": 3, "is_polar": true, "nearest_neighbours_Å": {"In–Se": 2.53, "In–As": 2.61}, "neighbours": {"In1": "4 As (2 at 2.61 and 2 at 2.62 Å) [InAs₄ tetrahedron]", "In2": "3 Se (1 at 2.53 and 2 at 2.67 Å) and 1 As at 2.63 Å [InSe₃As tetrahedron, angles 105 to 112°]", "In3": "3 As (2 at 2.61 and 1 at 2.63 Å) and 1 Se at 2.62 Å [InAs₃Se tetrahedron, angles 107 to 115°]", "As1 and As2": "4 In at 2.61 to 2.63 Å", "Se1": "2 In at 2.53 Å (101° apart)", "Se2": "3 In (1 at 2.62 and 2 at 2.67 Å)"}, "shortest_distances_of_other_pairs_Å": {"In–In": 3.9}, "lowest_mixture_of_other_formulas": [{"formula": "InAs", "space_group": "F-43m", "share_of_atoms": 0.545, "formation_energy_eV_per_atom": -0.36, "structure_is_from": "the Materials Project"}, {"formula": "In2Se3", "space_group": "I4_1/amd", "share_of_atoms": 0.455, "formation_energy_eV_per_atom": -0.674, "structure_is_by_analogy": true}], "energy_above_that_mixture_meV_per_atom": 15}, "notes_on_the_results": {"notes": ["With a gap as narrow as this crystal's, r²SCAN+rVV10 can put the wrong valley lowest, as it does in Ge.", "Through its 4 As, In1 shares corners with 12 In (In–As–In 108 to 112°). Through its 1 As and 3 Se, In2 shares corners with 8 In (In–Se/As–In 101 to 112°). Through its 3 As and 1 Se, In3 shares corners with 11 In (In–As/Se–In 107 to 112°).", "No moments survive from a start with parallel spins.", "The band gap is direct, at Γ. The valence bands are as high at the zone-boundary point k = (0, 0.5, 0), to within 0.01 eV. Here k is in the reciprocal axes of the conventional cell.", "In r²SCAN+rVV10, a gap as narrow as this crystal's is often half the real one, or less."]}, "run_times": {"relaxation_and_ground_state": ["The learned potential PET-MAD, first guess at the structure, which DFT may not use (11 atoms): 8 s on 4 vCPUs (AMD EPYC).", "r²SCAN+rVV10 single point, 4 runs (11 atoms): from 15 s (40 k-points, light settings) to 37 s (150 k-points) on 4 vCPUs (AMD EPYC), summing to 1.8 min.", "r²SCAN+rVV10 relaxation (11 atoms, 64 k-points, 6 steps): 13 s on 16 vCPUs (AMD EPYC).", "r²SCAN+rVV10 single point with band energies (11 atoms, 72 k-points, bands at 101 k-points): 16 s on 16 vCPUs (AMD EPYC).", "r²SCAN+rVV10 single point with band energies (11 atoms, 72 k-points, bands at 15 k-points): 27 s on 4 vCPUs (AMD EPYC).", "Together these used 17 vCPU-minutes."]}}